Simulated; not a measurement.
{"formula": "Ba2SrSiO", "space_group": "P4/mmm", "property": "Bader charges", "method": {"name": "r²SCAN+rVV10, with Bader's analysis of the density", "program": "our DFT code", "known_error": "In our tests on over 100 crystals, our DFT code's and VASP's mean charges of an element differed by 0.01 e in the median, and by about 0.3 e at most, in perchlorates, where our DFT code's match a calculation with all the electrons."}, "notes": ["A Bader charge is not an oxidation state: in a salt it's usually smaller, and in an alloy it also counts how the atoms share the space.", "Our own script averages the atoms' charges, and gives any maximum of the density on a bond between two like atoms of a non-metal or metalloid to those atoms.", "Electrons between the atoms, as in an electride, count as an atom's unless the density has a maximum there."], "caution": "The crystal's structure or ground state is in some doubt; see the notes after the results.", "values": {"mean_charges_e": {"Ba": 1.2, "Sr": 1.36, "Si": -2.25, "O": -1.51}, "mean_basin_volumes_Å3": {"Ba": 27.9, "Sr": 21.3, "Si": 51.3, "O": 15.4}}, "structure": {"cell": {"a": 5.31, "c": 5.103}, "sites": [["Ba", "2e", 0, 0.5, 0.5], ["Sr", "1a", 0, 0, 0], ["Si", "1c", 0.5, 0.5, 0], ["O", "1b", 0, 0, 0.5]], "relaxed_in": "r²SCAN+rVV10", "starting_structure": "a calculated one from the Alexandria database"}, "ground_state": {"method": "r²SCAN+rVV10", "program": "our DFT code", "energy_above_hull_meV_per_atom": 78, "magnetic_order": "none"}, "notes_on_the_results": {"notes": ["The remaining notes are on the crystal's structure and ground state.", "The ground state's bands, in r²SCAN+rVV10, touch or overlap only slightly, and that functional can close a real gap."]}, "run_times": {"this_property": ["Our DFT code, r²SCAN+rVV10 single point with Bader charges (5 atoms, 588 k-points): 23 s on 4 vCPUs (Intel Xeon)."]}}